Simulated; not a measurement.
{"formula": "BaAg2GeSe2S2", "space_group": "C2", "property": "refractive index and optical absorption", "method": {"name": "r²SCAN+rVV10 by independent particles, moved to HSE06's gap, without excitons, local fields, phonons or spin–orbit coupling", "program": "dft", "known_error": "In our tests on 54 crystals with direct gaps over 1.2 eV, it missed the refractive index measured below the gap by 3% on average, while Abbe numbers were about a quarter too high, and absorption near the edge was often only half the measured."}, "notes": ["The onsets share the error of HSE06's gap. In our tests on 80 compounds of Cu or Ag, HSE06 missed the measured gap by 0.35 eV on average, and was usually too narrow.", "Coordinates of k are in the reciprocal axes of the conventional cell.", "The remaining notes are on the crystal's structure and ground state.", "r²SCAN+rVV10 puts Cu's and Ag's filled d levels too high, so such a compound's gap is typically 0.6 to 1.1 eV too narrow, and can close."], "caution": "Some of these results are doubtful; see the notes after them.", "values": {"refractive_index_at_long_wavelengths": 2.54, "electronic_permittivity": 6.43, "refractive_index_at_589_nm": 2.75, "refractive_index_at_589_nm_by_polarisation": {"nearly perpendicular to the bc plane": 2.57, "at 5° from c": 2.84, "along b": 2.85}, "birefringence_at_long_wavelengths": 0.219, "birefringence_at_589_nm": 0.282, "abbe_number": null, "onset_of_direct_absorption_at_1_per_μm_eV": 2.51, "onset_above_band_gap_eV": 1.27, "onset_of_direct_absorption_at_10_per_μm_eV": 2.98, "direct_absorption_at_589_nm_per_μm": 0.063, "efficiency_of_an_ideal_solar_cell_0.5_μm_thick_by_direct_absorption_percent": 5.7}, "structure": {"cell": {"a": 10.665, "b": 6.97, "c": 6.965, "beta": 130.15}, "sites": [["Ag", "4c", 0.2494, 0, 0.2636], ["Ba", "2a", 0, 0.5124, 0], ["Ge", "2b", 0, 0.9894, 0.5], ["Se", "4c", 0.1561, 0.1923, 0.8527], ["S", "4c", 0.1586, 0.8083, 0.4717]], "relaxed_in": "r²SCAN+rVV10", "starting_structure": "a calculated one from the Open Quantum Materials Database"}, "ground_state": {"method": "r²SCAN+rVV10", "program": "dft", "energy_above_hull_meV_per_atom": 7, "magnetic_order": "none"}, "notes_on_the_results": {"notes": ["Every transition is moved up by 0.61 eV, which makes the least direct gap 1.69 eV, as in HSE06. The band gap in HSE06 is 1.24 eV, and without phonons nothing is absorbed between the two.", "The transition across r²SCAN+rVV10's least direct gap, at the zone-boundary point k = (1, 0, 0), is forbidden or nearly so: its Kane energy 2|p|²/m is under 0.01 eV. The first transition at that point whose mean Kane energy is 1 eV or more lies 2.17 eV higher.", "Direct absorption that is under 1 per μm, but can still matter in a thick piece, begins at the least direct gap of 1.69 eV.", "Some polarisation reaches 1 per μm at 2.44 eV, and at 2.65 eV all of them do, a spread of 0.21 eV. The first polarisation lies nearly perpendicular to the bc plane and the last along b, 90° apart.", "Up to 9 eV, the mean ε₂, smoothed by 0.1 eV, has peaks of 7.5 at 4.4 eV and 8.4 at 6.0 eV.", "Light of 589 nm lies above the direct gap, so the index there is the real part of a complex one, which we haven't tested and which can change fast with the wavelength. The mean index rises by 0.2406 from 656 to 486 nm, for an Abbe number of 7.3, which doesn't count, since the crystal absorbs at or near those wavelengths.", "Sunlight (AM1.5G) offers 38.1 mA/cm² above the band gap of 1.24 eV, of which a film 500 nm thick on a mirror, with no reflection at its front, absorbs 6.9 by direct transitions. With only the radiative loss of a perfect absorber with that gap, a film's efficiency would be 5.7%. With so indirect a gap a real film also absorbs with a phonon's help, as silicon does, and could be far more efficient."]}, "run_times": {"this_property": ["HSE06 single point with band energies (8 atoms, 100 k-points, bands at 2 k-points): 37 s on 16 vCPUs (AMD EPYC).", "r²SCAN+rVV10 single point with independent-particle optics (8 atoms, 180 k-points, 95 bands, k·p interpolation between the k-points): 73 s on 4 vCPUs (AMD EPYC).", "r²SCAN+rVV10 single point with independent-particle optics (8 atoms, 180 k-points, 1 k-point for the optics, 18 empty bands): 43 s on 4 vCPUs (AMD EPYC).", "Together these used 18 vCPU-minutes."]}}